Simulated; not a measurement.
{"formula": "C10H14B2Cl4N2O4Pt", "space_group": "P-1", "property": "band gap", "method": {"name": "HSE06, without phonons or spin–orbit coupling, but for the values that name the coupling", "program": "dft", "known_error": ""}, "notes": ["If this gap lies between the filled and the empty d levels of Pt, excitations within that shell can absorb light far below it.", "The change that spin–orbit coupling makes to the gap is from HSE06 made self-consistent with it.", "Coordinates of k are in the reciprocal axes of the conventional cell."], "values": {"band_gap_eV": 3.56, "gap_type": "indirect, but nearly direct", "valence_top_at": "zone-boundary point k = (0.5, 0.5, 0.5)", "conduction_bottom_at": "zone-boundary point k = (0.5, 0, 0.5)", "least_direct_gap_eV": 3.57, "least_direct_gap_at": "zone-boundary point k = (0.5, 0, 0.5)", "band_gap_with_spin_orbit_eV": 3.27, "gap_type_with_spin_orbit": "direct, or nearly so", "least_direct_gap_with_spin_orbit_eV": 3.27}, "structure": {"cell": {"a": 6.846, "b": 7.847, "c": 8.264, "alpha": 70.7, "beta": 78.78, "gamma": 81.93}, "sites": [["N", "2i", 0.4266, 0.8, 0.3702], ["H", "2i", 0.0755, 0.6223, 0.1657], ["H", "2i", 0.1626, 0.6765, 0.4458], ["H", "2i", 0.1581, 0.3079, 0.039], ["H", "2i", 0.2086, 0.2295, 0.4064], ["H", "2i", 0.3067, 0.0798, 0.7027], ["H", "2i", 0.3912, 0.8579, 0.247], ["H", "2i", 0.4445, 0.4298, 0.1773], ["Pt", "1a", 0, 0, 0], ["B", "2i", 0.1854, 0.4784, 0.7963], ["C", "2i", 0.297, 0.6913, 0.4891], ["C", "2i", 0.3376, 0.6054, 0.656], ["C", "2i", 0.3493, 0.2527, 0.4333], ["C", "2i", 0.3995, 0.1696, 0.5966], ["C", "2i", 0.4815, 0.3646, 0.3067], ["O", "2i", 0.0158, 0.4567, 0.7448], ["O", "2i", 0.2404, 0.3999, 0.9552], ["Cl", "2i", 0.0302, 0.0698, 0.244], ["Cl", "2i", 0.3045, 0.8307, 0.0112]], "relaxed_in": "r²SCAN+rVV10", "starting_structure": "a measured one from the Crystallography Open Database"}, "ground_state": {"method": "r²SCAN+rVV10", "program": "dft", "energy_above_hull_meV_per_atom": 191, "band_gap_eV": 2.43, "band_gap_with_spin_orbit_eV": 2.14, "magnetic_order": "none"}, "notes_on_the_results": {"notes": ["The remaining notes are on the crystal's structure and ground state.", "Its volume ends 5% smaller than in the measured structure from which it began. The calculation leaves out thermal and zero-point expansion."]}, "run_times": {"this_property": ["HSE06 single point with band energies, 2 runs (37 atoms): 12 s (12 k-points, bands at 2 k-points) and 20 s (24 k-points, bands at 4 k-points) on 16 vCPUs (AMD EPYC).", "HSE06+SOC single point with band energies (37 atoms, 12 k-points, bands at 2 k-points): 1.8 min on 32 vCPUs (Intel Xeon).", "Together these used 66 vCPU-minutes."]}}